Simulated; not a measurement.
{"formula": "Y6Mg5Sb", "space_group": "Cmmm", "property": "plasma frequency and Fermi velocity", "method": {"name": "r²SCAN", "program": "The DFT code and BoltzTraP2 26.3.1", "known_error": "In our tests on 28 metals, its plasma frequencies missed the measured ones by 13% in the median and were mostly too high, most of all in the magnets Fe and FeSn, at 1.7 and 2.6 times the measured."}, "notes": ["BoltzTraP2 interpolated the bands from 5213 irreducible k-points. The sums over the Fermi surface are at 300 K, without spin–orbit coupling. The plasma frequency is Drude's, unscreened. All electrons are taken to have one mean free path λ, which isn't calculated. Correlations that make electrons heavier are left out."], "structure": {"cell": {"a": 5.37, "b": 16.169, "c": 7.479}, "sites": [["Y", "4k", 0, 0, 0.254], ["Y", "8n", 0, 0.3347, 0.2476], ["Mg", "2b", 0.5, 0, 0], ["Mg", "4i", 0, 0.1651, 0], ["Mg", "4j", 0, 0.1761, 0.5], ["Sb", "2c", 0.5, 0, 0.5]], "relaxed_in": "r²SCAN", "starting_structure": "a calculated one from the Alexandria database"}, "values": {"plasma_frequency_eV": 2.35, "rms_fermi_velocity_1e5_m_per_s": 2.76, "resistivity_times_mean_free_path_1e-16_ohm_m2": 26.3, "lowest_plasma_frequency_eV": 1.92, "highest_plasma_frequency_eV": 2.69, "resistivity_times_mean_free_path_along_best_axis_1e-16_ohm_m2": 20.3, "resistivity_times_mean_free_path_along_worst_axis_1e-16_ohm_m2": 39.0}, "ground_state": {"method": "r²SCAN", "program": "dft", "energy_above_hull_meV_per_atom": 41, "magnetic_order": "none"}, "notes_on_the_results": {"notes": ["The plasma frequency is 2.69 eV along a, 2.39 along c and 1.92 along b, with a root mean square of 2.35. On their own k-mesh, these sums have 0.75 states per eV and atom at the Fermi level.", "The resistivity times λ is 20.3 × 10⁻¹⁶ Ω m² along a, 25.5 along c and 39.0 along b, with a harmonic mean of 26.3."]}, "run_times": {"this_property": ["r²SCAN single point with band energies, 13 runs (12 atoms, 144 k-points): from 8 s (bands at 50 k-points) to 78 s (bands at 1,738 k-points) on 16 vCPUs (AMD EPYC), summing to 7.2 min.", "BoltzTraP2, band interpolation and Boltzmann transport, 5 runs (12 atoms): from 3 s (7 bands, 50 irreducible k-points) to 18 s (8 bands, 1,881 irreducible k-points) on 4 vCPUs, summing to 32 s.", "BoltzTraP2, band interpolation and Boltzmann transport (12 atoms, 8 bands, 5,213 irreducible k-points): 93 s on 32 vCPUs (AMD EPYC).", "Together these used 2.8 vCPU-hours."]}}